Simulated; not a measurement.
{"formula": "AgI", "space_group": "P6_3mc", "property": "refractive index and optical absorption", "method": {"name": "r²SCAN+rVV10 by independent particles, moved to HSE06's gap, without excitons, local fields, phonons or spin–orbit coupling", "program": "dft", "known_error": "In our tests on 54 crystals with direct gaps over 1.2 eV, it missed the refractive index measured below the gap by 3% on average, while Abbe numbers were about a quarter too high, and absorption near the edge was often only half the measured."}, "notes": ["Local fields would lower the index and the absorption most for light polarised perpendicular to its layers. In our tests on four layered semiconductors, that index less the one within the layers was 0.2 to 0.6 too high, so a large birefringence may be half the real one, and a small one many times too small or of the wrong sign. If p, d or f levels of I form a band edge, spin–orbit coupling mixes them, which can shrink the spread between polarisations.", "The onsets share the error of HSE06's gap. In our tests on 80 compounds of Cu or Ag, HSE06 missed the measured gap by 0.35 eV on average, and was usually too narrow.", "The remaining notes are on the crystal's structure and ground state.", "r²SCAN+rVV10 puts Cu's and Ag's filled d levels too high, so such a compound's gap is typically 1 to 2 eV too narrow, and can close.", "With spin–orbit coupling a gap in r²SCAN+rVV10 is usually too narrow, so it needn't be nearer the real one than the gap without."], "caution": "Some of these results are doubtful; see the notes after them.", "values": {"refractive_index_at_long_wavelengths": 2.25, "electronic_permittivity": 5.06, "refractive_index_at_589_nm": 2.38, "refractive_index_at_589_nm_by_polarisation": {"across c": 2.32, "along c": 2.5}, "birefringence_at_long_wavelengths": 0.141, "birefringence_at_589_nm": 0.187, "abbe_number": null, "onset_of_direct_absorption_at_1_per_μm_eV": 2.58, "onset_above_band_gap_eV": 0.05, "onset_of_direct_absorption_at_10_per_μm_eV": 3.82, "direct_absorption_at_589_nm_per_μm": 0, "efficiency_of_an_ideal_solar_cell_0.5_μm_thick_by_direct_absorption_percent": 10.7}, "measured": ["Measured on AgI (phase not stated): electronic permittivity 4.9.", "Measured on AgI (phase not stated): electronic permittivity 4.9 (optical dielectric constant).", "Measured on AgI (iodargyrite, P63mc): refractive index 2.21 (at 589 nm).", "Measured on AgI (hexagonal, P63mc): refractive index 2.21 (at 589 nm, in the basal plane, 298 K).", "Measured on AgI (hexagonal, P63mc): refractive index 2.22 (at 589 nm, along c, 298 K).", "Measured on AgI (phase not stated): refractive index 2.22.", "Measured on AgI (phase not stated): refractive index 2.21 (in the basal plane).", "Measured on AgI (phase not stated): refractive index 2.229 (single crystal, at 589 nm, along c, 298 K).", "Measured on AgI (wurtzite, P63mc): refractive index 2.22.", "Measured on AgI (β, P63mc): refractive index 2.104 (single crystal, at 1318 nm, in the basal plane, 298 K).", "Measured on AgI (iodyrite, P63mc): size of the birefringence 0.01 (single crystal, at 589 nm)."], "structure": {"cell": {"a": 4.443, "c": 14.875}, "sites": [["Ag", "2a", 0, 0, 0], ["Ag", "2b", "1/3", "2/3", 0.1027], ["I", "2a", 0, 0, 0.1923], ["I", "2b", "1/3", "2/3", 0.9102]], "relaxed_in": "r²SCAN+rVV10", "starting_structure": "a calculated one from the Materials Project"}, "ground_state": {"method": "r²SCAN+rVV10", "program": "dft", "energy_above_hull_meV_per_atom": 0, "magnetic_order": "none"}, "notes_on_the_results": {"notes": ["Every transition is moved up by 0.65 eV, which makes the least direct gap 2.53 eV, as in HSE06. That is also its band gap.", "The transition across r²SCAN+rVV10's least direct gap, at Γ, is allowed: its Kane energy 2|p|²/m is 2.73 eV, as a mean over polarisations (4.1 across c and 0.00 along c). That is summed over the 2 transitions within about 0.03 eV of the lowest.", "Some polarisation reaches 1 per μm at 2.55 eV, and at 2.67 eV all of them do, a spread of 0.12 eV. By axis, it is first reached at 2.55 eV across c and 2.67 eV along c.", "Up to 10 eV, the mean ε₂, smoothed by 0.1 eV, has a peak of 8.7 at 7.0 eV.", "The mean index rises by 0.1777 from 656 to 486 nm, for an Abbe number of 7.8, which doesn't count, since the crystal absorbs at or near those wavelengths.", "Sunlight (AM1.5G) offers 5.8 mA/cm² above the band gap of 2.53 eV, of which a film 500 nm thick on a mirror, with no reflection at its front, absorbs 5.2. With only the radiative loss of a perfect absorber with that gap, a film's efficiency would be 10.7%.", "Spin–orbit coupling, which is left out, narrows the least direct gap by 0.33 eV, and may move the onsets by as much. A solar cell's efficiency could be far from this one."]}, "run_times": {"this_property": ["HSE06 single point with band energies (8 atoms, 50 k-points, bands at 2 k-points): 27 s on 16 vCPUs (AMD EPYC).", "r²SCAN+rVV10 single point with independent-particle optics (8 atoms, 98 k-points, 117 bands, k·p interpolation between the k-points): 55 s on 4 vCPUs (AMD EPYC).", "r²SCAN+rVV10 single point with independent-particle optics (8 atoms, 98 k-points, 1 k-point for the optics, 17 empty bands): 33 s on 4 vCPUs (AMD EPYC).", "Together these used 13 vCPU-minutes."]}}